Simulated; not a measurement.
{"formula": "La2Au2Al", "space_group": "C2/m", "property": "plasma frequency and Fermi velocity", "method": {"name": "r²SCAN", "program": "The DFT code and BoltzTraP2 26.3.1", "known_error": "In our tests on 28 metals, its plasma frequencies missed the measured ones by 13% in the median and were mostly too high, most of all in the magnets Fe and FeSn, at 1.7 and 2.6 times the measured."}, "notes": ["BoltzTraP2 interpolated the bands from 1876 irreducible k-points. The sums over the Fermi surface are at 300 K, without spin–orbit coupling. The plasma frequency is Drude's, unscreened. All electrons are taken to have one mean free path λ, which isn't calculated. Correlations that make electrons heavier are left out.", "These are the figures of the magnetic order that is given, and can change much with that order."], "caution": "The crystal's structure or ground state is in some doubt; see the notes after the results.", "structure": {"cell": {"a": 11.356, "b": 4.475, "c": 11.335, "beta": 118.71}, "sites": [["La", "4i", 0.0015, 0, 0.3365], ["La", "4i", 0.1889, 0, 0.108], ["Au", "4i", 0.3485, 0, 0.4318], ["Au", "4i", 0.4858, 0, 0.1237], ["Al", "4i", 0.279, 0, 0.6375]], "relaxed_in": "r²SCAN", "starting_structure": "a calculated one from the Alexandria database"}, "values": {"plasma_frequency_eV": 2.78, "rms_fermi_velocity_1e5_m_per_s": 3.01, "resistivity_times_mean_free_path_1e-16_ohm_m2": 20.9, "lowest_plasma_frequency_eV": 2.5, "highest_plasma_frequency_eV": 3.22, "resistivity_times_mean_free_path_along_best_axis_1e-16_ohm_m2": 16.0, "resistivity_times_mean_free_path_along_worst_axis_1e-16_ohm_m2": 25.9, "spin_polarisation_of_current_percent": 4}, "ground_state": {"method": "r²SCAN", "program": "dft", "energy_above_hull_meV_per_atom": 52, "magnetic_order": "ferromagnetic", "kind_of_order_is_decided_in_this_method": false}, "notes_on_the_results": {"notes": ["The plasma frequency is 3.22 eV along b, 2.55 at 13° from c and 2.50 at 13° from the normal to the bc plane, with a root mean square of 2.78.", "The resistivity times λ is 16.0 × 10⁻¹⁶ Ω m² along b, 23.7 at 2° from [10−1] and 25.9 at 2° from [101], with a harmonic mean of 20.9.", "The mean plasma frequency is 2.00 eV for the majority spin and 1.93 eV for the minority spin, which add in squares. In these sums the two spins have 0.47 and 0.35 states per eV and atom, with root-mean-square velocities of 2.86 and 3.20 × 10⁵ m/s. With one relaxation time, the current's spin polarisation is 4%, in favour of the majority spin.", "The remaining notes are on the crystal's structure and ground state.", "The magnetic order is undecided, since the lowest states are too close to rank with confidence. DFT often gives a metal weak moments that the real one lacks, so this one's may not be real."]}, "run_times": {"this_property": ["r²SCAN single point with band energies, 10 runs (10 atoms, 450 k-points, spin-polarised): from 44 s (bands at 112 k-points) to 86 s (bands at 626 k-points) on 16 vCPUs (AMD EPYC), summing to 10 min.", "BoltzTraP2, band interpolation and Boltzmann transport, 4 runs (10 atoms): from 4 s (15 bands, 112 irreducible k-points) to 24 s (15 bands, 1,876 irreducible k-points) on 4 vCPUs (AMD EPYC), summing to 38 s.", "Together these used 2.8 vCPU-hours."]}}